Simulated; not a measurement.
{"formula": "FeNiP", "space_group": "P4/nmm", "property": "electric field gradients and quadrupole couplings", "method": {"name": "r²SCAN", "program": "our DFT code", "known_error": "In our tests on 74 crystals, none a known magnet or with a U, 83 quadrupole couplings lay typically 10% from the measured ones, but small ones can be far off, and in four salts with nearly degenerate d orbitals Fe's Mössbauer splittings were mostly 1.6 to 3 times too large."}, "notes": ["The gradients are for atoms at rest. Vzz is the tensor's principal value of largest size. A coupling is the size of eQVzz/h, for the isotope's tabulated quadrupole moment Q (Stone, IAEA, INDC(NDS)-0833, 2021).", "The gradient at Ni is less sure than the known error says. In our repeats of gradients over 0.3 × 10²¹ V/m² that passed our other checks, our DFT code's and VASP's sizes differed by over a quarter at 17 of 48 sites of Ni and 12 of 44 of Ir, against 4% of all others.", "The gradients are those of the magnetic state, whose order, uneven filling of the orbitals or slight distortion can give a site a gradient or an asymmetry that the structure's symmetry forbids. Where it makes a site's atoms differ, the largest is given. An NQR line leaves out the hyperfine field of that order, which would split it.", "The remaining notes are on the crystal's structure and ground state.", "r²SCAN puts the magnetic metals Cr, Fe and Co too low in energy beside many of their compounds, so one that has been made can seem unstable, most of all where that element is among its competing phases.", "r²SCAN can give a metal moments that are too large, or that the real one lacks, and can choose the wrong order."], "caution": "Some of these results are doubtful; see the notes after them.", "structure": {"origin_choice": 2, "cell": {"a": 3.443, "c": 5.761}, "sites": [["Fe", "2c", 0.25, 0.25, 0.3648], ["Ni", "2a", 0.75, 0.25, 0], ["P", "2c", 0.25, 0.25, 0.7468]], "relaxed_in": "r²SCAN", "starting_structure": "a calculated one from the Alexandria database"}, "values": {"sites": {"Fe": {"Vzz_1e21_V_per_m2": -5.98, "asymmetry": 0.0}, "Ni": {"Vzz_1e21_V_per_m2": 1.91, "asymmetry": 0.0, "Vzz_axis": "along c", "isotope": "61Ni", "quadrupole_coupling_size_MHz": 7.46, "highest_NQR_line_MHz": 3.73}, "P": {"Vzz_1e21_V_per_m2": -2.91, "asymmetry": 0.0}}}, "ground_state": {"method": "r²SCAN", "program": "our DFT code", "energy_above_hull_meV_per_atom": 31, "magnetic_order": "antiferromagnetic"}, "notes_on_the_results": {"notes": ["By Löwdin's projections, Ni's d orbitals hold 8.92 electrons, and dxy + dx²−y² − (dxz + dyz)/2 − dz² is +0.04, with z along the axis of Vzz. These counts move charge from anions to cations, so they compare only between sites with like neighbours, and to about 0.03 electron. A positive imbalance makes Vzz more positive, but uneven p orbitals, which aren't counted, often outweigh it.", "At Fe and P, a coarser mesh of k-points may change the gradient by up to a quarter, or by 0.04 × 10²¹ V/m² where it is small.", "The remaining notes are on the crystal's structure and ground state.", "The crystal lies 31 meV per atom above another structure of this formula, one built by analogy with a form of FeCoP, in space group Pnma.", "Another structure of this formula, one from the Materials Project in space group P-62m, lies 19 meV per atom below the crystal."]}, "run_times": {"this_property": ["Our DFT code, r²SCAN single point with electric field gradients, 2 runs (6 atoms, spin-polarised): 29 s (5,776 k-points) and 42 s (2,700 k-points) on 16 vCPUs.", "Our DFT code, r²SCAN single point (6 atoms, 1,176 k-points, spin-polarised): 92 s on 4 vCPUs (Intel Xeon).", "Together these used 25 vCPU-minutes."]}}